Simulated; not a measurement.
{"material": "amorphous La₅₆Al₃₃Zr₁₁ oxide", "nominal_atomic_percent": {"Al": 12.92, "La": 21.92, "O": 60.86, "Zr": 4.31}, "how_its_cells_were_made": "The learned potential PET-MAD-S 1.6 cooled 6 melts of about 100 atoms (starting temperature 3700 to 4000 K) at 82 to 87 K/ps, with its pressure corrected to DFT's, to 45% of their starting temperature, and then to 300 K in a few ps. VASP, in r²SCAN+rVV10 without spin, then relaxed each glass's atoms and volume at 0 K. Springs kept the hot anions from pairing. So fast a quench leaves more disorder than a real glass has, and the composition may really crystallise or unmix.", "cell": "Number 1 of 6. One cell's values scatter about the glass's.", "atoms_in_the_cell": {"Al": 13, "La": 21, "O": 59, "Zr": 4}, "structure": {"method": "A learned potential's quench, last relaxed in r²SCAN+rVV10 by our DFT code.", "cubic_cell_side_angstrom": 11.29, "positions_angstrom": {"Al": [[7.11, 1.19, 5.02], [5.74, 6.87, 5.53], [9.01, 6.76, 0.83], [9.94, 5.46, 3.36], [2.53, 8.32, 0.39], [10.11, 9.62, 1.22], [1.75, 11.05, 0.29], [8.4, 8.36, 6.69], [3.41, 7.24, 3.29], [5.41, 3.97, 4.87], [6.98, 2.92, 10.95], [0.56, 2.1, 1.71], [7.11, 4.76, 2.27]], "La": [[1.4, 2.95, 4.69], [7.62, 6.28, 8.94], [1.81, 10.83, 3.41], [4.3, 0.27, 10.16], [4.19, 4.73, 9.8], [1.61, 5.3, 1.29], [5.69, 7.96, 0.7], [7.76, 2.54, 7.86], [10.05, 0.25, 10.01], [10.3, 5.32, 6.43], [0.2, 7.99, 9.15], [0.61, 8.09, 4.82], [10.19, 3.88, 10.36], [4.2, 1.59, 6.62], [7.02, 11.27, 1.2], [10.36, 0.16, 6.27], [2.89, 5.6, 6.5], [8.47, 8.57, 3.59], [4.22, 2.59, 2.03], [4.99, 9.7, 4.69], [9.16, 2.42, 3.02]], "O": [[10.85, 2.11, 8.72], [7.09, 1.11, 3.28], [4.63, 7.75, 6.58], [10.68, 3.3, 1.29], [6.22, 2.59, 5.65], [10.69, 9.42, 10.87], [1.45, 7.13, 11.02], [5.66, 5.23, 6.05], [6.43, 11.15, 5.97], [6.53, 4.1, 9.71], [3.73, 0.35, 4.43], [1.92, 10.63, 9.93], [6.44, 10.37, 10.26], [8.99, 4.46, 8.18], [8.4, 2.13, 10.24], [1.23, 3.99, 9.97], [5.67, 1.85, 0.19], [0.95, 4.06, 6.76], [9.22, 11.2, 1.17], [3.51, 7.33, 1.54], [3.71, 3.47, 4.94], [11.19, 10.34, 8.19], [8.49, 0.22, 8.04], [2.1, 6.14, 3.7], [5.55, 6.98, 9.8], [10.32, 6.1, 1.8], [10.83, 4.19, 4.19], [3.16, 0.6, 1.0], [8.76, 1.71, 5.41], [7.29, 7.67, 5.48], [5.71, 4.22, 3.16], [5.02, 7.13, 3.95], [0.78, 6.77, 6.65], [1.07, 10.19, 5.68], [7.62, 3.48, 1.19], [9.33, 6.25, 10.48], [0.48, 0.9, 0.47], [3.22, 6.39, 8.58], [3.88, 8.91, 10.67], [1.41, 1.34, 6.53], [6.25, 9.49, 2.56], [7.21, 8.72, 7.94], [2.81, 1.22, 8.58], [9.3, 9.46, 5.66], [1.74, 9.61, 1.29], [10.65, 9.38, 2.91], [4.45, 10.26, 7.97], [0.09, 1.36, 3.3], [1.95, 3.0, 2.29], [3.41, 3.66, 7.84], [7.33, 6.27, 1.38], [2.22, 8.75, 8.09], [8.71, 8.46, 1.17], [9.9, 6.81, 4.48], [5.83, 1.31, 8.4], [8.38, 4.68, 3.46], [3.69, 4.4, 0.71], [2.88, 8.8, 3.93], [9.42, 7.27, 7.6]], "Zr": [[1.85, 10.69, 7.84], [6.67, 10.64, 8.19], [1.46, 2.8, 8.3], [4.15, 8.18, 8.58]]}}, "density": {"method": "The volume that VASP's r²SCAN+rVV10 gave after the learned potential's quench.", "known_error": "It was 4% from the measured density (root mean square) in 45 oxide glasses and dense films.", "g_per_cm3": 5.28}, "thermal_conductivity": {"method": "Calculated by the harmonic theory of Allen and Feldman, in r²SCAN+rVV10 without spin, by our plane-wave PAW DFT code. That relaxed the cell's atoms again at its volume, to 0.003 eV/Å, and found its force constants by perturbation theory, at 500 eV and Γ. They were interpolated to 4×4×4 wavevectors, with the long-ranged forces of the Born charges. A mode's diffusivity sums its couplings to the others by the heat flux, and we gave that sum's delta function a Gaussian's standard deviation of 1 meV, which is four spacings of the lower half of the modes. The modes have Bose–Einstein statistics, and the structure is frozen at every temperature. Anharmonicity, the long free paths of sound waves, any electrons' heat and a film's interfaces are left out.", "known_error": "It usually reads low, and it failed its check on films. For about 55 bulk oxide glasses at room temperature, it gave a median 0.8 of the measured value, and 0.65 to 1.1 for eight in ten. About a quarter of those were measured as diffusivities, which we multiplied by our own heat capacities. For 19 oxide and nitride films the median was 0.8 too, but that range was 0.5 to 1.6, and it predicted the changes between one laboratory's films no better than assuming none. In–Zn and In–Ga–Zn oxides read 0.45 to 0.75, and no oxide of Hf or Zr could be checked. Other temperatures are nearly unchecked, and the cold values can be much lower still, as Si₃N₄'s was at 100 K.", "cautions": ["Some of these results are doubtful; see the notes after them."], "at_300_k_w_per_m_k": 0.776, "along_x_y_and_z_at_300_k_w_per_m_k": [0.762, 0.806, 0.761], "by_temperature_w_per_m_k": {"100 K": 0.413, "150 K": 0.56, "200 K": 0.661, "250 K": 0.729, "300 K": 0.776, "400 K": 0.833, "500 K": 0.864, "600 K": 0.882}, "notes_on_the_results": {"cautions": ["In this cell, some interpolated modes away from Γ are imaginary, and are left out."]}}, "dielectric_response": {"method": "Perturbation theory in r²SCAN+rVV10 by our DFT code, on a shifted 2×2×2 mesh, with the ions' part from the harmonic modes at Γ. One soft mode can dominate that part in a cell.", "known_error": "These weren't themselves checked against measurements. In 356 oxide cells both constants were a median 2% above those of a method in VASP, whose static constant erred by about 25% against measured oxides. That one was 1.6 to 1.8 times too high for five of nine films with much La or Zr, and only 0.4 to 0.6 of the four highest measured constants, those of Nb₂O₅, SrTa₂O₆, LaLuO₃ and a bismuth borate.", "electronic_dielectric_constant": 3.83, "static_dielectric_constant": 20.8, "mean_born_charges_e": {"Al": 2.65, "La": 4.03, "O": -2.35, "Zr": 4.83}}, "run_times": ["r²SCAN+rVV10 relaxation, perturbation theory with a field and Allen–Feldman sums in our DFT code (97 atoms): 574 s on 16 vCPUs (AMD EPYC)."]}